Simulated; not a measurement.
{"formula": "CaPt2Ge2", "space_group": "P4/nmm", "property": "electric field gradients and quadrupole couplings", "method": {"name": "r²SCAN", "program": "dft", "known_error": "These runs use's own PAW data, which differ from the ground state's."}, "notes": ["The gradients are for atoms at rest. Vzz is the tensor's principal value of largest size. A coupling is the size of eQVzz/h, for the isotope's tabulated quadrupole moment Q (Stone, IAEA, INDC(NDS)-0833, 2021). A site's number counts its element's sites in the structure's order.", "Spin–orbit coupling is left out, which can move the gradients at and beside Pt. In our tests it moved some heavy elements' by next to nothing, and Bi's in Bi₂Se₃ by over half."], "caution": "Some of these results are doubtful; see the notes after them.", "structure": {"origin_choice": 2, "cell": {"a": 4.302, "c": 10.151}, "sites": [["Ca", "2c", 0.25, 0.25, 0.2521], ["Pt", "2a", 0.75, 0.25, 0], ["Pt", "2c", 0.25, 0.25, 0.6274], ["Ge", "2b", 0.75, 0.25, 0.5], ["Ge", "2c", 0.25, 0.25, 0.8699]], "relaxed_in": "r²SCAN", "starting_structure": "a calculated one from the Materials Project"}, "values": {"sites": {"Ca": {"Vzz_1e21_V_per_m2": 0.76, "asymmetry": 0.0, "isotope": "43Ca", "quadrupole_coupling_size_MHz": 0.745, "highest_NQR_line_MHz": 0.16}, "Pt1": {"Vzz_1e21_V_per_m2": 6.68, "asymmetry": 0.0, "Vzz_axis": "along c"}, "Pt2": {"Vzz_1e21_V_per_m2": -4.96, "asymmetry": 0.0, "Vzz_axis": "along c (towards a neighbouring Ge)"}, "Ge1": {"Vzz_1e21_V_per_m2": -7.37, "asymmetry": 0.0, "isotope": "73Ge", "quadrupole_coupling_size_MHz": 34.9, "highest_NQR_line_MHz": 5.82}, "Ge2": {"Vzz_1e21_V_per_m2": -2.83, "asymmetry": 0.0, "isotope": "73Ge", "quadrupole_coupling_size_MHz": 13.4, "highest_NQR_line_MHz": 2.24}}}, "ground_state": {"method": "r²SCAN", "program": "dft", "energy_above_hull_meV_per_atom": 15, "magnetic_order": "none"}, "notes_on_the_results": {"notes": ["At Pt2, a coarser mesh of k-points changes the gradient by 9%.", "By Löwdin's projections in the DFT code, Pt1's d orbitals hold 9.03 electrons, and dxy + dx²−y² − (dxz + dyz)/2 − dz² is −0.06, with z along the axis of Vzz; Pt2's d orbitals hold 8.98 electrons, and dxy + dx²−y² − (dxz + dyz)/2 − dz² is −0.07, with z along the axis of Vzz. These counts move charge from anions to cations, so they compare only between sites with like neighbours, and to about 0.03 electron. A positive imbalance makes Vzz more positive, but uneven p orbitals, which aren't counted, often outweigh it.", "The gradient at Pt1 and Pt2 is what is left of large parts that cancel.", "At Ca, Ge1 and Ge2, a coarser mesh of k-points may change the gradient by up to a quarter, or by 0.04 × 10²¹ V/m² where it is small.", "We haven't compared a gradient at Pt1 and Pt2 with measurement, so the known error doesn't cover it.", "The remaining notes are on the crystal's structure and ground state.", "The crystal's relaxation began in space group P2_1 with 10 atoms in the primitive cell, and ended within 0.03 Å of the higher symmetry of space group P4/nmm.", "The crystal lies 15 meV per atom above another structure of this formula, one from OQMD in space group P2_1/c."]}, "run_times": {"this_property": ["r²SCAN single point with electric field gradients (10 atoms, 2,250 k-points): 2.9 min on 4 vCPUs (Intel Xeon).", "r²SCAN single point with electric field gradients on a coarser k-mesh as a check (10 atoms, 968 k-points): 88 s on 4 vCPUs (Intel Xeon).", "r²SCAN single point (10 atoms, 486 k-points): 15 s on 4 vCPUs (AMD EPYC).", "Together these used 18 vCPU-minutes."]}}